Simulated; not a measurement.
{"formula": "MgMn3Se4", "space_group": "Pmn2_1", "property": "lattice thermal conductivity", "of": {"temperature_K": 300}, "method": {"name": "the phonons' Boltzmann equation with three-phonon, four-phonon and isotope scattering but none by spins, and wave-like tunnelling between branches, on forces from r²SCAN+rVV10", "program": "The DFT code, phono3py 4.13 and FourPhonon 1.3, with our own scripts for the force constants", "known_error": "In our test of r²SCAN near 300 K on 44 crystals that are bonded in three dimensions, it lay typically 13% above single crystals' measured values and 50% above polycrystals', and one in ten was off by a factor of 2. None of those was a metal or a magnet, or held hydrogen."}, "notes": ["The crystal is taken as perfectly ordered, and any mixing of its elements on one kind of site, as in a solid solution, would usually lower the conductivity, and greatly if their masses differ widely.", "The conductivity is a mean over directions, for the perfect lattice as it is at 0 K, whether or not that survives to this temperature.", "The force constants were fitted to the forces in 46 randomly displaced supercells, with Born charges found by perturbation theory with PBEsol+U, on the crystal as relaxed in that, with a U of 3.9 eV on Mn.", "The strongest bonds set the cubic forces' share, which says little of a loosely held atom.", "The carriers' medians are weighted by the heat that each mode carries, and that of the free path needn't be the product of the other two. These medians follow whichever modes still carry the heat, so more scattering can raise them.", "Branches are counted from the lowest at each wavevector.", "The phonons' mesh has 441 wavevectors, and a listed mode's share of the heat is that of all its equivalent wavevectors together. The modes nearest Γ also stand for the longer waves that the mesh misses, so their shares, and those of the lowest frequencies, depend on the mesh. The four-phonon rates are sampled at random, so the lifetime and share of a mode that is scattered mostly that way can be far off.", "Tunnelling between branches is in the conductivity, and is left out of the shares of the heat and of the medians.", "An element's sites are numbered in the order in which the structure lists them.", "The heat capacity and the diffusivity too are the vibrations' alone.", "Wavevectors q are in the reciprocal axes of the conventional cell.", "The remaining notes are on the crystal's structure and ground state.", "Without a U, the gap in r²SCAN+rVV10 of a compound with moments on an open d shell can be several times too narrow.", "r²SCAN+rVV10 can choose the wrong magnetic order, or give one to a crystal that really has none."], "caution": "The crystal's structure or ground state is in some doubt; see the notes after the results.", "values": {"conductivity_W_per_m_K": 7.6, "conductivity_by_axis_W_per_m_K": {"a": 7.3, "b": 7.5, "c": 8.1}, "isotopically_pure_conductivity_W_per_m_K": 7.8, "conductivity_in_100_nm_grains_W_per_m_K": 3.8, "conductivity_by_axis_within_one_100_nm_grain_W_per_m_K": {"a": 3.8, "b": 3.6, "c": 4.0}, "frequency_below_which_heat_is_carried_in_100_nm_grains_cm-1": {"50%": 46, "90%": 103}, "percent_of_heat_by_the_lowest_three_branches_in_100_nm_grains": 50, "lattice_thermal_diffusivity_mm2_per_s": 4.9, "isochoric_heat_capacity_MJ_per_m3_K": 1.55, "heat_carriers": {"median_free_path_nm": 120, "median_speed_km_per_s": 1.8, "median_lifetime_ps": 60, "percent_of_heat_capacity_that_carries_half_the_heat": 1.0}, "frequency_below_which_heat_is_carried_cm-1": {"50%": 35, "90%": 76}, "percent_of_heat_by_frequency_cm-1": {"0 to 20": 13, "20 to 40": 49, "40 to 60": 22, "60 to 80": 8, "80 to 100": 3, "100 to 120": 2, "over 120": 3}, "percent_of_heat_by_branch": {"1": 20, "2": 24, "3": 29, "4": 3, "5": 2, "6": 3, "7 to 48": 20}, "modes_that_carry_the_most_heat": [{"branch": 3, "at": "q = (0, 0, 1/9)", "equivalent_wavevectors": 2, "frequency_cm-1": 25, "speed_km_per_s": 4.5, "lifetime_ps": 230, "percent_of_heat": 4.8}, {"branch": 3, "at": "q = (0, 1/7, 1/9)", "equivalent_wavevectors": 4, "frequency_cm-1": 35, "speed_km_per_s": 4.0, "lifetime_ps": 120, "percent_of_heat": 4.1}, {"branch": 3, "at": "q = (1/7, 0, 1/9)", "equivalent_wavevectors": 4, "frequency_cm-1": 33, "speed_km_per_s": 4.0, "lifetime_ps": 130, "percent_of_heat": 4.0}, {"branch": 3, "at": "q = (1/7, 1/7, 1/9)", "equivalent_wavevectors": 8, "frequency_cm-1": 42, "speed_km_per_s": 3.9, "lifetime_ps": 59, "percent_of_heat": 3.2}, {"branch": 3, "at": "q = (0, 1/7, 0)", "equivalent_wavevectors": 2, "frequency_cm-1": 27, "speed_km_per_s": 4.0, "lifetime_ps": 150, "percent_of_heat": 3.2}, {"branch": 3, "at": "q = (1/7, 1/7, 0)", "equivalent_wavevectors": 4, "frequency_cm-1": 35, "speed_km_per_s": 3.9, "lifetime_ps": 95, "percent_of_heat": 3.0}, {"branch": 3, "at": "q = (1/7, 0, 0)", "equivalent_wavevectors": 2, "frequency_cm-1": 23, "speed_km_per_s": 3.9, "lifetime_ps": 150, "percent_of_heat": 2.6}, {"branch": 2, "at": "q = (1/7, 0, 1/9)", "equivalent_wavevectors": 4, "frequency_cm-1": 15, "speed_km_per_s": 2.3, "lifetime_ps": 140, "percent_of_heat": 1.4}], "heat_capacity_weighted_anharmonic_linewidth_percent_of_frequency": 1.5, "cubic_forces_at_classical_thermal_displacements_percent_of_harmonic": 23, "four_phonon_percent_of_heat_carrying_phonons_scattering": 28, "tunnelling_percent_of_conductivity": 3}, "structure": {"cell": {"a": 8.296, "b": 7.153, "c": 6.76}, "sites": [["Mg", "2a", 0, 0.1656, 0], ["Mn", "2a", 0, 0.8319, 0.4991], ["Mn", "4b", 0.2499, 0.3341, 0.4991], ["Se", "2a", 0, 0.1649, 0.3803], ["Se", "2a", 0, 0.8279, 0.8741], ["Se", "4b", 0.2476, 0.6658, 0.374]], "relaxed_in": "r²SCAN+rVV10", "starting_structure": "a calculated one from the Alexandria database"}, "ground_state": {"method": "r²SCAN+rVV10", "program": "dft", "energy_above_hull_meV_per_atom": 32, "magnetic_order": "antiferromagnetic"}, "notes_on_the_results": {"notes": ["The forces are those of the antiferromagnetic state that was calculated, at 0 K. Its spins then have less symmetry than the crystal, so the fit averages the force constants over their domains, and misses the harmonic forces by 2.2%. Heat that the spins carry is left out, and so is their scattering of phonons. That scattering would lower the lattice's part, above all where the spins are disordered. In our test at 300 K, MnF₂, MnO and MnTe, and NiO and Fe₂O₃ with a U, came out at 0.7 to 1.4 times their measured conductivities, but Cr₂O₃ at 3.4 times.", "The conductivity would be 44% higher without four-phonon scattering, and unchanged in the relaxation-time approximation.", "Our own correction for the longest sound waves, which phono3py's mesh samples poorly, gives 13% of the conductivity.", "The grains' walls are taken to scatter every phonon. The conductivity in grains includes 0.20 W/(m K) of tunnelling, which was calculated again with the walls' scattering added to the modes' widths. The values by axis within one grain include tunnelling.", "By the fitted force constants, the lowest optical mode at Γ is 45 cm⁻¹, moving the atoms mostly along a, with 57% of its kinetic energy on Se (28% on Se1 and 25% on Se2) and 42% on Mn (40% on Mn2); and the lowest mode of the waves that double the cell, at q = (0, 1/2, 0), is 35 cm⁻¹, moving the atoms mostly along a, with 61% of its kinetic energy on Se (24% on Se3 and 22% on Se1) and 35% on Mn (28% on Mn2). Under 40 cm⁻¹ the fit can be off by tens of cm⁻¹, and can hide a weak instability. A mode can be low because its atoms are heavy, so these shares needn't show which atom is held most loosely.", "A separate calculation of its harmonic spectrum, by frozen waves, found no imaginary mode at its own wavevectors.", "The remaining notes are on the crystal's structure and ground state.", "A non-collinear magnetic order, of which none was calculated, is likely to be lower.", "In its magnetic order, a distortion strains the crystal by up to 0.4%, which is averaged out in the structure that is given."]}, "run_times": {"this_property": ["Drawing of randomly displaced supercells: 2 s on 4 vCPUs (Intel Xeon).", "r²SCAN+rVV10 single point, 50 runs (spin-polarised): from 46 s (128 atoms, 2 k-points) to 4.8 min (160 atoms, 4 k-points) on 16 vCPUs, summing to 87 min.", "PBEsol+U single point, 2 runs (32 atoms, spin-polarised): 13 s (18 k-points) and 42 s (48 k-points) on 16 vCPUs (AMD EPYC).", "PBEsol+U relaxation (32 atoms, 18 k-points, spin-polarised, 5 steps): 27 s on 16 vCPUs (AMD EPYC).", "PBEsol+U single point with band energies, 2 runs (32 atoms, 48 k-points, spin-polarised): 52 s (bands at 5 k-points) and 2.2 min (bands at 58 k-points) on 16 vCPUs (AMD EPYC).", "PBEsol+U DFPT permittivity and Born charges with their ground state (32 atoms, 24 k-points, further k-points of its own for the field's response, spin-polarised): 10 min on 16 vCPUs (AMD EPYC).", "phono3py and FourPhonon, phonon Boltzmann transport with three-phonon scattering and randomly sampled four-phonon processes, after a fit of force constants to given forces (16 atoms, 441 three-phonon q-points): 3.6 min on 16 vCPUs (Intel Xeon).", "Together these used 28 vCPU-hours."]}}